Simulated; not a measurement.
{"formula": "Y3Rh3InSn2", "space_group": "Amm2", "property": "Bader charges", "method": {"name": "r²SCAN, with Bader's analysis of the density", "program": "our DFT code", "known_error": "In our tests on over 100 crystals, our DFT code's and VASP's mean charges of an element differed by 0.01 e in the median, and by about 0.3 e at most, in perchlorates, where our DFT code's match a calculation with all the electrons."}, "notes": ["Sites are numbered by element in the order of the structure's list, and are given only where an element's atoms differ by 0.05 e or more.", "A Bader charge is not an oxidation state: in a salt it's usually smaller, and in an alloy it also counts how the atoms share the space.", "Our own script averages the atoms' charges, and gives any maximum of the density on a bond between two like atoms of a non-metal or metalloid to those atoms.", "Electrons between the atoms, as in an electride, count as an atom's unless the density has a maximum there.", "The values leave out spin–orbit coupling."], "values": {"mean_charges_e": {"Y": 1.67, "Rh": -1.47, "In": -0.13, "Sn": -0.23}, "charges_of_unlike_sites_e": {"Rh1": -1.25, "Rh2": -1.59}, "mean_basin_volumes_Å3": {"Y": 15.3, "Rh": 24.6, "In": 22.5, "Sn": 23.5}}, "structure": {"cell": {"a": 3.834, "b": 13.045, "c": 7.565}, "sites": [["Y", "2a", 0, 0, 0], ["Y", "4d", 0, 0.204, 0.3932], ["Rh", "2a", 0, 0, 0.5988], ["Rh", "4e", 0.5, 0.1689, 0.0913], ["In", "2b", 0.5, 0, 0.333], ["Sn", "4e", 0.5, 0.1294, 0.7241]], "relaxed_in": "r²SCAN", "starting_structure": "a calculated one from the Open Quantum Materials Database"}, "ground_state": {"method": "r²SCAN", "program": "our DFT code", "energy_above_hull_meV_per_atom": 6, "magnetic_order": "none"}, "run_times": {"this_property": ["Our DFT code, r²SCAN single point with Bader charges (9 atoms, 480 k-points): 43 s on 4 vCPUs (AMD EPYC)."]}}